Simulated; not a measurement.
{"formula": "C24H24FeN6O2Se2", "space_group": "P-1", "property": "band gap", "method": {"name": "HSE06, without phonons or spin–orbit coupling", "program": "dft", "known_error": "In our tests on 44 magnetic insulators of 3d metals, HSE06 missed the measured gap, mostly an edge of absorption, by 0.7 eV on average, and was usually too wide."}, "notes": ["The least direct gap is taken within one spin.", "HSE06's band edges were sought on its k-mesh, at points where the ground state's bands lie at or near their edges, and where its own levels pointed to a narrower gap. So a place that symmetry doesn't fix is usually taken from those bands, and is only rough.", "Coordinates of k are in the reciprocal axes of the conventional cell.", "The remaining notes are on the crystal's structure and ground state.", "r²SCAN+rVV10 can choose the wrong magnetic order, or give one to a crystal that really has none."], "caution": "The crystal's structure or ground state is in some doubt; see the notes after the results.", "values": {"band_gap_eV": 2.36, "gap_type": "indirect", "valence_top_at": "zone-boundary point k = (0, 0.5, 0)", "conduction_bottom_at": "near k = (0.34, 0.34, −0.25)", "least_direct_gap_eV": 2.41, "least_direct_gap_at": "zone-boundary point k = (−0.5, 0.5, 0.5)"}, "structure": {"cell": {"a": 8.467, "b": 8.696, "c": 9.03, "alpha": 93.65, "beta": 111.52, "gamma": 97.17}, "sites": [["N", "2i", 0.0594, 0.7511, 0.3842], ["N", "2i", 0.1591, 0.8346, 0.056], ["N", "2i", 0.1858, 0.1582, 0.2145], ["H", "2i", 0.0297, 0.3254, 0.1868], ["H", "2i", 0.0529, 0.1471, 0.7592], ["H", "2i", 0.0509, 0.5738, 0.2191], ["H", "2i", 0.0834, 0.9205, 0.5663], ["H", "2i", 0.2586, 0.7814, 0.7845], ["H", "2i", 0.3337, 0.1359, 0.7814], ["H", "2i", 0.3296, 0.5258, 0.7157], ["H", "2i", 0.3392, 0.2446, 0.9569], ["H", "2i", 0.36, 0.0048, 0.2621], ["H", "2i", 0.365, 0.0452, 0.9593], ["H", "2i", 0.4756, 0.3901, 0.6254], ["H", "2i", 0.4479, 0.8514, 0.4718], ["Fe", "1a", 0, 0, 0], ["C", "2i", 0.0994, 0.6142, 0.3461], ["C", "2i", 0.1178, 0.8092, 0.5387], ["C", "2i", 0.1467, 0.2905, 0.2657], ["C", "2i", 0.1985, 0.5272, 0.4601], ["C", "2i", 0.216, 0.7317, 0.6606], ["C", "2i", 0.2231, 0.7219, 0.0566], ["C", "2i", 0.2454, 0.38, 0.4124], ["C", "2i", 0.2556, 0.5889, 0.621], ["C", "2i", 0.2982, 0.1299, 0.8862], ["C", "2i", 0.3305, 0.1105, 0.3089], ["C", "2i", 0.3926, 0.326, 0.5103], ["C", "2i", 0.4355, 0.1903, 0.4569], ["O", "2i", 0.1185, 0.0791, 0.8388], ["Se", "2i", 0.3145, 0.5509, 0.0493]], "relaxed_in": "r²SCAN+rVV10", "starting_structure": "a measured one from the Crystallography Open Database"}, "ground_state": {"method": "r²SCAN+rVV10", "program": "dft", "energy_above_hull_meV_per_atom": 230, "band_gap_eV": 0.77, "magnetic_order": "ferromagnetic", "kind_of_order_is_decided_in_this_method": false}, "notes_on_the_results": {"notes": ["At their nearest, the two edges' k-points lie 0.28 Å⁻¹ apart.", "Both edges belong to the minority spin.", "The remaining notes are on the crystal's structure and ground state.", "Its volume ends 5% smaller than in the measured structure from which it began. The calculation leaves out thermal and zero-point expansion.", "The magnetic order is undecided, since the lowest states are too close to rank with confidence. The spins lie 8.5 Å or more apart and hardly couple, so they would be paramagnetic at all but the lowest temperatures."]}, "run_times": {"this_property": ["HSE06 single point with band energies (59 atoms, 18 k-points, bands at 7 k-points, spin-polarised): 3.2 min on 32 vCPUs (Intel Xeon)."]}}